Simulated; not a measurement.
{"formula": "Rb2NiI5", "space_group": "I4mm", "property": "electric field gradients and quadrupole couplings", "method": {"name": "r²SCAN+U+rVV10 (U = 2.4 eV on Ni)", "program": "our DFT code", "known_error": "In our tests on 74 crystals, none a known magnet or with a U, 83 quadrupole couplings lay typically 10% from the measured ones, but small ones can be far off, and in four salts with nearly degenerate d orbitals Fe's Mössbauer splittings were mostly 1.6 to 3 times too large."}, "notes": ["The gradients are for atoms at rest. Vzz is the tensor's principal value of largest size. A coupling is the size of eQVzz/h, for the isotope's tabulated quadrupole moment Q (Stone, IAEA, INDC(NDS)-0833, 2021). A site's number counts its element's sites in the structure's order.", "Spin–orbit coupling is left out, which can move the gradients at and beside I. In our tests it moved some heavy elements' by next to nothing, and Bi's in Bi₂Se₃ by over half.", "The gradient at Ni is less sure than the known error says. In our repeats of gradients over 0.3 × 10²¹ V/m² that passed our other checks, our DFT code's and VASP's sizes differed by over a quarter at 17 of 48 sites of Ni and 12 of 44 of Ir, against 4% of all others.", "The gradients are those of the magnetic state, whose order, uneven filling of the orbitals or slight distortion can give a site a gradient or an asymmetry that the structure's symmetry forbids. Where it makes a site's atoms differ, the largest is given. An NQR line leaves out the hyperfine field of that order, which would split it.", "The remaining notes are on the crystal's structure and ground state.", "r²SCAN+U+rVV10 can choose the wrong magnetic order, or give one to a crystal that really has none."], "caution": "Some of these results are doubtful; see the notes after them.", "structure": {"cell": {"a": 8.32, "c": 9.521}, "sites": [["Rb", "4b", 0, 0.5, 0], ["Ni", "2a", 0, 0, 0.2084], ["I", "2a", 0, 0, 0.9305], ["I", "8c", 0.2218, 0.2218, 0.2518]], "relaxed_in": "r²SCAN+U+rVV10 (U = 2.4 eV on Ni)", "starting_structure": "a calculated one from the Alexandria database"}, "values": {"sites": {"Rb": {"Vzz_1e21_V_per_m2": 0.3, "asymmetry": 0.65, "isotope": "87Rb", "quadrupole_coupling_size_MHz": 0.971, "highest_NQR_line_MHz": 0.519}, "Ni": {"Vzz_1e21_V_per_m2": 7.51, "asymmetry": 0.0, "isotope": "61Ni", "quadrupole_coupling_size_MHz": 29.4, "highest_NQR_line_MHz": 14.7}, "I1": {"Vzz_1e21_V_per_m2": 23.0, "asymmetry": 0.0, "Vzz_axis": "along c (towards a neighbouring Ni)", "isotope": "127I", "quadrupole_coupling_size_MHz": 383, "highest_NQR_line_MHz": 115}, "I2": {"Vzz_1e21_V_per_m2": 53.3, "asymmetry": 0.15, "Vzz_axis": "towards a neighbouring Ni", "isotope": "127I", "quadrupole_coupling_size_MHz": 886, "highest_NQR_line_MHz": 265}}}, "ground_state": {"method": "r²SCAN+U+rVV10", "program": "our DFT code", "energy_above_hull_meV_per_atom": 92, "magnetic_order": "ferromagnetic"}, "notes_on_the_results": {"notes": ["By Löwdin's projections, I1's p orbital along the axis of Vzz holds 1.71 electrons, and the two across it 1.84 each on average; I2's p orbital along the axis of Vzz holds 1.59 electrons, and the two across it 1.94 each on average. These counts move charge from anions to cations, so they compare only between sites with like neighbours, and to about 0.03 electron. In our tests such counts followed large changes of a gradient, but not always those of about 10%.", "At Rb and Ni, a coarser mesh of k-points may change the gradient by up to a quarter, or by 0.04 × 10²¹ V/m² where it is small.", "The remaining notes are on the crystal's structure and ground state.", "The electrons with a U may settle in several states, and this is the lowest that a search found in this cell.", "The crystal comes out as a metal with its U, which suits insulators: a U favours moments, and an order of charges or orbitals that would open a gap can be missed.", "Spin–orbit coupling takes the ground state's density of states at the Fermi level from 0.09 to 0.13 per eV per atom."]}, "run_times": {"this_property": ["Our DFT code, r²SCAN+U+rVV10 single point with electric field gradients, 2 runs (8 atoms, spin-polarised): 57 s (11×11×11 k-mesh) and 71 s (576 k-points) on 16 vCPUs.", "Our DFT code, r²SCAN+U+rVV10 single point (8 atoms, 288 k-points, spin-polarised): 25 s on 16 vCPUs (AMD EPYC).", "Together these used 41 vCPU-minutes."]}}